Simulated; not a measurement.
{"formula": "Ti6ZnC4", "space_group": "Cmcm", "property": "relaxed structure and formation energy", "method": {"name": "r²SCAN", "program": "dft", "known_error": "On alloys and other crystals with few anions or none in our tests, it missed measured formation enthalpies by 0.05 eV per atom and volumes by 1.5% on average. Its competing phases and elements may have used any of our builds. Put on one zero, their energies agreed within 0.13 meV per atom in nine of ten, but about one magnetic run in fifty ended in another state."}, "notes": ["A learned potential took the relaxation's first steps, and DFT finished it. No distortion of lower symmetry was looked for, except any that an order of spins or orbitals brings, so the crystal may be unstable against one.", "The hull is built from a list of measured and predicted phases of these elements, in the same method. Most of those were relaxed by a learned potential and then loosely by DFT, which in a few left the potential's cell as it was.", "In our tests the cohesive energies of 22 transition metals missed by 0.4 eV per atom on average, and a compound carries its elements' errors in proportion.", "The states at the Fermi level are averaged over about 0.1 eV.", "A label such as Ti1 counts that element's sites, in the structure's order.", "The formation energy is relative to ω-Ti (lower in r²SCAN than its usual form), hcp Zn and graphite.", "Our list of phases has no other structure of this formula, so none was compared."], "values": {"formation_energy_eV_per_atom": -0.82, "energy_above_hull_meV_per_atom": 29, "cohesive_energy_eV_per_atom": 6.28, "band_gap_eV": 0.0, "states_at_fermi_level_per_eV_per_atom": 0.35, "unenhanced_sommerfeld_coefficient_mJ_per_K2_per_mol_of_atoms": 0.82, "density_g_per_cm3": 5.08, "volume_Å3_per_atom": 11.91, "magnetic_order": "none", "dimensions_of_bonding": 3, "is_polar": false, "nearest_neighbours_Å": {"Ti–C": 2.07, "Ti–Zn": 2.56}, "neighbours": {"Ti1": "6 C (2 at 2.20 and 4 at 2.21 Å) and 12 Ti at 2.90 to 3.12 Å [TiC₆ octahedron]", "Ti2": "2 C at 2.16 Å (150° apart), 3 Zn (2 at 2.56 and 1 at 3.13 Å) and 10 Ti (4 at 2.93, 2 at 3.12 and 4 at 3.32 Å)", "Ti3": "5 C (1 at 2.12, 2 at 2.18 and 2 at 2.21 Å), 12 Ti at 2.93 to 3.32 Å and 1 Zn at 3.06 Å", "Ti4": "3 C at 2.07 Å, 2 Zn at 2.61 Å and 10 Ti at 2.90 to 3.30 Å", "Zn": "9 Ti (6 at 2.56 to 2.61 and 3 at 3.06 to 3.13 Å) and 2 Zn at 3.12 Å", "C1 and C2": "6 Ti at 2.07 to 2.21 Å"}, "lowest_mixture_of_other_formulas": [{"formula": "Ti3C2", "space_group": "Fddd", "share_of_atoms": 0.455, "formation_energy_eV_per_atom": -0.903, "structure_is_from": "Alexandria"}, {"formula": "Ti6C5", "space_group": "C2/m", "share_of_atoms": 0.333, "formation_energy_eV_per_atom": -0.984, "structure_is_from": "Alexandria"}, {"formula": "Ti3Zn3C", "space_group": "Fd-3m", "share_of_atoms": 0.212, "formation_energy_eV_per_atom": -0.521, "structure_is_from": "the Materials Project"}], "energy_above_that_mixture_meV_per_atom": 29}, "structure": {"cell": {"a": 3.115, "b": 10.325, "c": 16.296}, "sites": [["Ti", "4a", 0, 0, 0], ["Ti", "4c", 0, 0.1448, 0.25], ["Ti", "8f", 0, 0.2741, 0.5773], ["Ti", "8f", 0, 0.4655, 0.1487], ["Zn", "4c", 0, 0.8415, 0.25], ["C", "8f", 0, 0.091, 0.1219], ["C", "8f", 0, 0.3614, 0.0403]], "relaxed_in": "r²SCAN", "before_relaxation": {"source": "a calculated one from the Alexandria database", "space_group": "Cmcm", "cell": {"a": 3.125, "b": 10.361, "c": 16.378}, "sites": [["Ti", "4a", 0, 0, 0], ["Ti", "4c", 0, 0.1443, 0.25], ["Ti", "8f", 0, 0.2736, 0.577], ["Ti", "8f", 0, 0.4665, 0.1478], ["Zn", "4c", 0, 0.8422, 0.25], ["C", "8f", 0, 0.092, 0.1219], ["C", "8f", 0, 0.3614, 0.0401]]}}, "notes_on_the_results": {"notes": ["Through its 2 to 6 C, each Ti shares edges with 0 to 12 Ti, and corners with 6 to 10 Ti (Ti–C–Ti 88 to 179°). That count leaves out Zn.", "No lower state came from starting with parallel or opposed spins."]}, "run_times": {"relaxation_and_ground_state": ["The learned potential PET-MAD, first guess at the structure, which DFT may not use (22 atoms): 15 s on 4 vCPUs (AMD EPYC).", "r²SCAN single point, 2 runs (22 atoms): 32 s (160 k-points, light settings) and 43 s (40 k-points, spin-polarised) on 4 vCPUs (Intel Xeon).", "r²SCAN single point, 8 runs: from 10 s (22 atoms, 160 k-points, spin-polarised, light settings) to 33 s (44 atoms, 80 k-points, spin-polarised, light settings) on 16 vCPUs, summing to 2.9 min.", "r²SCAN relaxation (22 atoms, 160 k-points, 5 steps): 17 s on 16 vCPUs (AMD EPYC).", "r²SCAN single point with band energies (22 atoms, 216 k-points, bands at 170 k-points): 16 s on 16 vCPUs (AMD EPYC).", "Together these used 61 vCPU-minutes."]}}